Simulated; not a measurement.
{"material": "C2/m TaSb₂(10-1) on Fm-3m Ni(110)", "family": "joints between two conductors", "design": {"substrate": "Ni", "film": "TaSb2", "fit": 1}, "method": "One abrupt interface between two stoichiometric slabs in vacuum, at 0 K, with the film strained to the substrate. Indices are on the axes of each space group's standard setting. Each crystal was relaxed beforehand in r²SCAN+rVV10 in VASP. The learned potential PET-MAD ranked its faces and endings, and with D3 chose the arrangement, and but for magnetic metals and some other magnets set the film's thinning and inner displacements and each slab's far face, which DFT holds as they are. r²SCAN+rVV10 in our DFT code (PAW, 480 eV, dipole correction) relaxed up to 6 Å on each side of the interface, and the same atoms of each slab alone, for up to three pairs of endings. The values are those of the pair with the highest work of separation less the cost of its two cuts, which is the potential's less what the bare slabs gain in DFT.", "check_against_measurements": {"summary": "The works were compared with published values for 30 pairs. The 6 pairs of solid elements, whose values rest on estimated surface energies, were 0.27 J/m² off (root mean square), but the 24 of a metal on a carbide, nitride or boride, mostly measured as liquid drops and then raised by 28% (the median by which the solid metals' calculated surface energies exceed their liquids' measured surface tensions), were 1.3 J/m² too high on average, and their differences hardly beat predicting none (1.15 against 1.26 J/m²). The work functions of 41 faces, nearly all of elements, were 0.31 eV off, and 0.11 eV too low on average. Works between other compounds, and the distance, are unchecked. About a fifth of the library was added after this comparison: most of its magnets, ordered alloys and semimetals, every crystal of over 24 atoms, and those with Pr, Nd or a noble gas.", "properties": {"work of separation": {"bar": "missed, with an error in a change of 1.18 J/m², against a bar of 0.45 and 1.44 for predicting no change", "least_change_taken_as_resolved": "1.45 J/m²"}, "contact potential": {"bar": "missed, with an error in a change of 0.41 eV, against a bar of 0.30 and 0.82 for predicting no change", "least_change_taken_as_resolved": "0.45 eV"}}}, "warnings": ["Nothing tests how far the two crystals would react in time, or whether this interface could be grown. Other faces, endings or oxygen contents can give very different values."], "caution": "Some of these results are doubtful; see the notes after them.", "substrate": {"formula": "Ni", "space_group": "Fm-3m", "lattice_lengths_A": [3.469, 3.469, 3.469], "face": "(110)", "cells_in_the_ending": 1, "outer_planes_before_relaxing": "Ni, Ni at 1.2 Å, Ni at 2.5 Å", "bare_work_function_eV": 4.33}, "film": {"formula": "TaSb2", "space_group": "C2/m", "lattice_lengths_A": [10.245, 3.672, 8.328], "face": "(10-1)", "cells_in_the_ending": 1, "outer_planes_before_relaxing": "Sb, Sb at 0.7 Å, Ta at 1.3 Å, Ta at 1.9 Å", "on_the_relaxed_bare_face": "each element's outermost atom lies at a depth of 0.0 Å for Sb and 1.4 Å for Ta", "note": "The lattice lengths are the unstrained crystal's, and the bare levels the strained film's.", "bare_work_function_eV": 4.91}, "fit": "2 cells of TaSb₂(10-1) on 8 of Ni(110), with [010] along [1-1-4], in 68.1 Å² and 116 atoms; the film is strained by +1.8% and −2.8% in the plane and +0.8% along its normal", "values": {"work_of_separation_J_per_m2": 2.54, "shortest_distance_across_A": 2.4, "contact_potential_eV": 0.58}, "standard_errors": {}, "definitions": {"work_of_separation_J_per_m2": "The energy to part the interface into two relaxed slabs, with the film still strained.", "shortest_distance_across_A": "The shortest distance between an atom of the substrate and one of the film.", "contact_potential_eV": "The film's work function less the substrate's, on the bare faces that join."}, "search": ["the learned potential PET-MAD, with D3's dispersion, relaxed 32 placings, and has a work of separation of 3.21 J/m² for this one", "TaSb₂ ends, before relaxing and in one cell of its face, in Sb, Sb at 0.7 Å, Ta at 1.3 Å, Ta at 1.9 Å", "in the search, ferromagnetic Ni kept its bulk's structure throughout"], "other_endings": [], "bonding": "shortest distance across 2.40 Å (Sb–Ni, the film's atom first); contacts within 1.17 times their covalent radii and 0.7 Å of both atoms' shortest: Sb–Ni 29.4 per nm² at 2.40–2.74 Å, Ta–Ni 7.3 per nm² at 2.55–3.08 Å", "structure": {"cell_A": [[2.453, 6.938, 0.0], [-9.812, 0.0, 0.0], [0.0, 0.0, 38.4]], "symbols": "Ni Ni Ni Ni Ni Ni Ni Ni Ni Ni Ni Ni Ni Ni Ni Ni Ni Ni Ni Ni Ni Ni Ni Ni Ni Ni Ni Ni Ni Ni Ni Ni Ni Ni Ni Ni Ni Ni Ni Ni Ni Ni Ni Ni Ni Ni Ni Ni Ni Ni Ni Ni Ni Ni Ni Ni Ni Ni Ni Ni Ni Ni Ni Ni Ni Ni Ni Ni Ni Ni Ni Ni Ni Ni Ni Ni Ni Ni Ni Ni Sb Sb Ta Ta Sb Sb Sb Sb Ta Ta Sb Sb Sb Sb Ta Ta Sb Sb Sb Sb Ta Ta Sb Sb Sb Sb Ta Ta Sb Sb Sb Sb Ta Ta Sb Sb", "substrate_atoms": 80, "positions_from_the_learned_potential_A": [[-6.13, 1.73, 7.59], [-7.36, 0.0, 8.82], [-6.13, 1.73, 10.04], [-7.36, 3.47, 11.27], [-6.13, 1.73, 12.5], [-7.36, 0.0, 13.72], [-6.13, 1.73, 14.95], [-7.36, 0.0, 16.18], [-6.13, 1.73, 17.4], [-7.36, 0.0, 18.63], [-6.13, 5.2, 7.59], [-7.36, 3.47, 8.82], [-6.13, 5.2, 10.04], [2.45, 6.94, 11.27], [-6.13, 5.2, 12.5], [-7.36, 3.47, 13.72], [-6.13, 5.2, 14.95], [-7.36, 3.47, 16.18], [-6.13, 5.2, 17.4], [-7.36, 3.47, 18.63], [-3.68, 1.73, 7.59], [-4.91, 0.0, 8.82], [-3.68, 1.73, 10.04], [-4.91, 3.47, 11.27], [-3.68, 1.73, 12.5], [-4.91, 0.0, 13.72], [-3.68, 1.73, 14.95], [-4.91, 0.0, 16.18], [-3.68, 1.73, 17.4], [-4.91, 0.0, 18.63], [-3.68, 5.2, 7.59], [-4.91, 3.47, 8.82], [-3.68, 5.2, 10.04], [-4.91, 6.94, 11.27], [-3.68, 5.2, 12.5], [-4.91, 3.47, 13.72], [-3.68, 5.2, 14.95], [-4.91, 3.47, 16.18], [-3.68, 5.2, 17.4], [-4.91, 3.47, 18.63], [-1.23, 1.73, 7.59], [-2.45, 0.0, 8.82], [-1.23, 1.73, 10.04], [-2.45, 3.47, 11.27], [-1.23, 1.73, 12.5], [-2.45, 0.0, 13.72], [-1.23, 1.73, 14.95], [-2.45, 0.0, 16.18], [-1.23, 1.73, 17.4], [-2.45, 0.0, 18.63], [-1.23, 5.2, 7.59], [-2.45, 3.47, 8.82], [-1.23, 5.2, 10.04], [-2.45, 6.94, 11.27], [-1.23, 5.2, 12.5], [-2.45, 3.47, 13.72], [-1.23, 5.2, 14.95], [-2.45, 3.47, 16.18], [-1.23, 5.2, 17.4], [-2.45, 3.47, 18.63], [-8.59, 1.73, 7.59], [0.0, 0.0, 8.82], [-8.59, 1.73, 10.04], [-0.0, 3.47, 11.27], [-8.59, 1.73, 12.5], [0.0, 0.0, 13.72], [-8.59, 1.73, 14.95], [0.0, 0.0, 16.18], [-8.59, 1.73, 17.4], [0.0, 0.0, 18.63], [1.23, 5.2, 7.59], [0.0, 3.47, 8.82], [1.23, 5.2, 10.04], [0.0, 6.94, 11.27], [1.23, 5.2, 12.5], [0.0, 3.47, 13.72], [1.23, 5.2, 14.95], [0.0, 3.47, 16.18], [1.23, 5.2, 17.4], [0.0, 3.47, 18.63], [-7.27, 1.25, 30.81], [-1.31, 6.84, 30.32], [-4.95, 2.31, 29.36], [-6.43, 6.86, 28.82], [0.69, 5.92, 28.51], [-6.68, 1.01, 27.48], [-2.39, 5.2, 26.91], [-0.04, 0.34, 26.19], [-0.12, 6.26, 25.58], [-5.33, 0.42, 24.93], [-5.46, 6.36, 24.39], [-3.05, 1.5, 23.58], [1.11, 5.74, 23.06], [-6.24, 0.85, 22.21], [-7.63, 3.4, 21.84], [-1.02, 3.9, 20.85], [-3.55, 5.27, 20.03], [-8.59, 1.74, 19.89], [-6.04, 4.72, 30.81], [-2.54, 3.37, 30.32], [-3.73, 5.78, 29.36], [-7.66, 3.39, 28.82], [-0.53, 2.45, 28.51], [-5.45, 4.48, 27.48], [-3.61, 1.74, 26.91], [1.18, 3.81, 26.19], [-1.35, 2.79, 25.58], [-4.11, 3.89, 24.96], [-6.69, 2.89, 24.44], [-1.87, 4.95, 23.58], [-0.0, 2.22, 23.05], [-5.05, 4.21, 22.27], [-6.41, 6.68, 21.74], [-1.57, 1.19, 20.89], [-4.13, 1.71, 20.11], [1.38, 5.29, 19.99]], "relaxed_positions_A": [[-6.13, 1.73, 7.59], [-7.36, 0.0, 8.82], [-6.13, 1.73, 10.04], [-7.36, 3.47, 11.27], [-6.13, 1.73, 12.5], [-7.36, -0.0, 13.72], [-6.14, 1.73, 14.94], [-7.35, -0.01, 16.19], [-6.13, 1.73, 17.43], [-7.38, -0.12, 18.69], [-6.13, 5.2, 7.59], [-7.36, 3.47, 8.82], [-6.13, 5.2, 10.04], [2.45, 6.94, 11.27], [-6.13, 5.2, 12.5], [-7.36, 3.47, 13.72], [-6.14, 5.2, 14.95], [-7.36, 3.47, 16.16], [-6.14, 5.19, 17.39], [-7.3, 3.48, 18.6], [-3.68, 1.73, 7.59], [-4.91, 0.0, 8.82], [-3.68, 1.73, 10.04], [-4.91, 3.47, 11.27], [-3.68, 1.73, 12.5], [-4.91, -0.0, 13.71], [-3.68, 1.74, 14.93], [-4.91, -0.01, 16.13], [-3.7, 1.74, 17.37], [-4.92, -0.04, 18.49], [-3.68, 5.2, 7.59], [-4.91, 3.47, 8.82], [-3.68, 5.2, 10.04], [-4.91, 6.94, 11.27], [-3.68, 5.2, 12.5], [-4.91, 3.47, 13.72], [-3.68, 5.19, 14.94], [-4.92, 3.46, 16.17], [-3.68, 5.16, 17.37], [-4.9, 3.51, 18.64], [-1.23, 1.73, 7.59], [-2.45, 0.0, 8.82], [-1.23, 1.73, 10.04], [-2.45, 3.47, 11.27], [-1.23, 1.73, 12.5], [-2.46, 0.0, 13.72], [-1.23, 1.73, 14.95], [-2.47, 0.01, 16.19], [-1.23, 1.74, 17.4], [-2.49, 0.05, 18.71], [-1.23, 5.2, 7.59], [-2.45, 3.47, 8.82], [-1.23, 5.2, 10.04], [-2.45, 6.94, 11.27], [-1.23, 5.2, 12.5], [-2.45, 3.46, 13.72], [-1.23, 5.19, 14.95], [-2.45, 3.45, 16.2], [-1.25, 5.18, 17.39], [-2.39, 3.27, 18.84], [-8.59, 1.73, 7.59], [0.0, 0.0, 8.82], [-8.59, 1.73, 10.04], [0.0, 3.47, 11.27], [-8.59, 1.73, 12.5], [-0.0, -0.0, 13.72], [-8.58, 1.73, 14.92], [-0.0, 0.0, 16.16], [-8.56, 1.73, 17.32], [-0.01, 0.06, 18.59], [1.23, 5.2, 7.59], [0.0, 3.47, 8.82], [1.23, 5.2, 10.04], [0.0, 6.94, 11.27], [1.23, 5.2, 12.5], [-0.0, 3.47, 13.71], [1.22, 5.21, 14.93], [-0.0, 3.46, 16.14], [1.21, 5.22, 17.35], [-0.06, 3.53, 18.58], [-7.3, 1.29, 30.86], [-1.34, 6.88, 30.36], [-4.99, 2.35, 29.4], [-6.46, 6.9, 28.87], [0.66, 5.96, 28.55], [-6.71, 1.05, 27.53], [-2.42, 5.24, 26.96], [-0.07, 0.38, 26.23], [-0.16, 6.3, 25.63], [-5.36, 0.46, 24.98], [-5.48, 6.4, 24.4], [-3.05, 1.52, 23.65], [1.07, 5.78, 23.02], [-6.2, 0.86, 22.21], [-7.65, 3.41, 21.85], [-0.9, 3.97, 20.95], [-3.44, 5.23, 20.05], [-8.63, 1.8, 19.86], [-6.07, 4.76, 30.86], [-2.57, 3.41, 30.36], [-3.76, 5.82, 29.4], [-7.69, 3.43, 28.87], [-0.56, 2.49, 28.55], [-5.48, 4.52, 27.53], [-3.64, 1.77, 26.96], [1.15, 3.85, 26.23], [-1.38, 2.83, 25.63], [-4.14, 3.94, 25.01], [-6.7, 2.92, 24.46], [-1.87, 4.97, 23.65], [0.01, 2.24, 23.14], [-5.05, 4.23, 22.25], [-6.41, 6.73, 21.72], [-1.52, 1.22, 20.97], [-4.12, 1.62, 20.07], [1.43, 5.31, 19.96]], "largest_force_eV_per_A": 0.076}, "notes_on_the_results": {"warnings": ["TaSb₂ has few states at its Fermi level, which its faces, strain or doping can therefore move, and it's calculated without spin–orbit coupling.", "The joined cell has rearranged, moving an atom of Sb in TaSb₂ by 2.4 Å, and another search could end elsewhere."]}, "run_times": ["structure search with the learned potential PET-MAD and D3 (116 atoms): 192 s on 16 vCPUs (AMD EPYC).", "r²SCAN+rVV10 relaxation of a slab in our DFT code, 3 runs (36 to 116 atoms): 35 to 2,212 s each on 16 vCPUs (AMD EPYC).", "r²SCAN+rVV10 single point of a slab in our DFT code, 2 runs (80 to 116 atoms): 1,126 to 1,718 s each on 60 vCPUs (AMD EPYC, Intel Xeon).", "r²SCAN+rVV10 single point of a slab in our DFT code (36 atoms): 37 s on 16 vCPUs (AMD EPYC)."]}